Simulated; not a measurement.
{"formula": "Ag2Zr(SeO3)2F2", "space_group": "Cmce", "property": "point defect", "of": {"defect": "F vacancy", "site": ["F", "8f", 0, 0.1453, 0.3869]}, "method": {"name": "DD-RSH-CAM supercell at one k-point, with the atoms held where r²SCAN left them after a search in PBEsol, and corrected for its size", "program": "VASP 6.6.1, with our DFT code for the band gap and the permittivities, and pydefect 0.10.1 for the correction", "known_error": "Seven anion vacancies' levels were 0.2 eV from measured ones on average."}, "notes": ["VASP then ran DD-RSH-CAM on four of the defect's structures and on the perfect cell, with the atoms held. Those are the states that were stable in r²SCAN or might become so, and the hybrid hasn't tested any other charge. The valence-band top is the perfect cell's highest level, moved by r²SCAN's step from its k-point to the true top, and the gap of 5.5 eV is DD-RSH-CAM's by our DFT code. DD-RSH-CAM's share of exact exchange falls from 100% at short range to 26% at long range, which is the inverse of the crystal's electronic permittivity, and is half way between at 0.4 Å. Where a band edge is made of d levels whose shell isn't full, DD-RSH-CAM's gap can be far too wide: by 1 to 3 eV in the monoxides from MnO to NiO (Liu et al., 2020, J. Phys.: Condens. Matter 32, 015502). In our tests it is 0.7 eV too wide in TiO₂, whose shell is empty, and in LiCoO₂, whose cobalt has no moment, it is 6.5 eV where HSE06 gives 4.2.", "Only the nearest neighbours are listed, so longer bonds may be left out.", "The remaining notes are on the crystal's structure and ground state.", "r²SCAN puts Cu's and Ag's filled d levels too high, so such a compound's gap is typically 0.8 to 1.5 eV too narrow, and can close."], "caution": "Some of these results are doubtful; see the notes after them.", "structure": {"cell": {"a": 7.404, "b": 31.432, "c": 6.29}, "sites": [["Ag", "8d", 0.2204, 0, 0], ["Ag", "8e", 0.25, 0.2328, 0.25], ["Zr", "8e", 0.25, 0.1193, 0.25], ["Se", "8f", 0, 0.0756, 0.6623], ["Se", "8f", 0, 0.182, 0.8721], ["O", "8f", 0, 0.0243, 0.7364], ["O", "8f", 0, 0.2353, 0.9161], ["O", "16g", 0.183, 0.0741, 0.491], ["O", "16g", 0.1823, 0.1685, 0.0259], ["F", "8f", 0, 0.0933, 0.1215], ["F", "8f", 0, 0.1453, 0.3869]], "relaxed_in": "r²SCAN", "starting_structure": "a measured one from the Crystallography Open Database"}, "values": {"host_band_gap_eV": 5.54, "stable_charges": [1, -1], "transition_levels": [{"charges": "+1/-1", "above_valence_band_eV": 4.16, "below_conduction_band_eV": 1.38}]}, "ground_state": {"method": "r²SCAN", "program": "our DFT code", "energy_above_hull_meV_per_atom": 0, "magnetic_order": "none"}, "notes_on_the_results": {"notes": ["Charges from +1 to −1 were calculated, in a supercell of 104 atoms whose images lie 9.7 Å apart. There, at one mean-value k-point, away from Γ, VASP relaxed eight defect structures with PBEsol, and then, with r²SCAN, the best at each charge that the defect held. A relaxation stops, often at its first step in the second functional, once it is predicted to gain under 4 meV more in the first or 8 meV in the second, and that gain is counted. One that runs out of steps may have up to 50 meV left. The size correction (after Kumagai and Oba) uses a static permittivity of 8.8 to 10.7 by axis. Of two sites it is on the one that is lowest at a charge of +1, by 0.15 eV in PBEsol. Its other charges were started only there, and on another site its levels may differ.", "As the Fermi level rises through the gap, the defect's charge goes from +1 to −1. (+1/−1) lies 4.16 eV above the valence-band top and 1.38 eV below the conduction-band bottom. It takes more than one electron at once (negative U), and there the charge 0 lies 0.70 eV higher.", "Counting from the valence-band top, the study from r²SCAN's energies, in HSE06's gap of 3.8 eV, has (+1/−1) at 2.48 eV. That puts (+1/−1) 1.28 eV below HSE06's conduction-band bottom.", "At a charge of +1, its 2 nearest Zr (at first 2.20 Å away) move about 0.15 Å outwards, its nearest F (at first 2.34 Å away) moves about 0.4 Å inwards, and its 2 nearest O (at first 2.52 Å away) move by up to 0.2 Å inwards. At a charge of −1, one O atom nearby moves 1.1 Å towards the site, and then has 1 Zr at 1.85 Å, while 2 other O atoms move 0.6 to 0.7 Å.", "At a charge of −1, DD-RSH-CAM leaves a force of 1.6 eV/Å, net of any in the perfect cell, on an atom, so that state might gain up to some tenths of an eV by relaxing."]}, "run_times": {"this_property": ["Our DFT code, r²SCAN DFPT permittivity and Born charges with their ground state (52 atoms, 32 k-points, further k-points of its own for the field's response): 82 s on 16 vCPUs (AMD EPYC).", "Our DFT code, RPA@r²SCAN dielectric matrix at one q-point with its ground state (52 atoms, 4 k-points, 3,053 empty bands, 100 eV screening cutoff): 4.6 min on 16 vCPUs (AMD EPYC).", "Our DFT code, DD-RSH-CAM single point (52 atoms, 12 k-points): 4.3 min on 32 vCPUs (AMD EPYC).", "Our DFT code, r²SCAN single point (52 atoms, 12 k-points): 22 s on 4 vCPUs (AMD EPYC).", "Our DFT code, HSE06 single point (52 atoms, 12 k-points): 2.9 min on 32 vCPUs (AMD EPYC).", "Our DFT code, r²SCAN single point with band energies (52 atoms, 32 k-points, bands at 4 k-points): 14 s on 16 vCPUs (AMD EPYC).", "Our DFT code, r²SCAN DFPT Γ-point phonons, permittivity and Born charges with their ground state (52 atoms, 32 k-points, further k-points of its own for the field's response): 7.3 min on 16 vCPUs (AMD EPYC).", "pydefect, finite-size charge corrections, 16 runs: 2 to 7 s each on 4 vCPUs, summing to 50 s.", "Its runs, timed or not, include those on the perfect crystal, and the semilocal search for the defect's structures."]}}